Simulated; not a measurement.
{"formula": "La3PtSi3", "space_group": "Imm2", "property": "magnetic ground state among collinear orders", "method": {"name": "r²SCAN", "program": "dft", "known_error": "On metals with no moment on V to Ni or in an f shell in our tests, it told rightly whether a magnet has a net moment or is an antiferromagnet in 4 of 7, gave moments to 7 of 18 that have no magnetic order, and made weak magnets' moments several times too large. Its competing phases and elements may have used any of our builds. Put on one zero, their energies agreed within 0.13 meV per atom in nine of ten, but about one magnetic run in fifty ended in another state."}, "notes": ["The moments are spins alone, and a site's is that within a sphere whose radius is about 0.4 of its atom's shortest bond.", "A label such as La1 counts that element's sites, in the structure's order.", "The values with spin–orbit coupling rest on a further run, with no atom moved and the spins started along c. All the others leave it out.", "The polarisation is averaged over about 0.1 eV."], "caution": "Some of these results are doubtful; see the notes after them.", "values": {"magnetic_order": "ferromagnetic", "kind_of_order_is_decided_in_this_method": false, "net_moment_μB_per_formula_unit": 0.62, "magnetisation_T": 0.042, "site_moments_μB": {"La1": 0.1, "La2": 0.09}, "spin_polarisation_at_fermi_level_percent": 23, "with_spin_orbit": {"net_spin_moment_μB_per_formula_unit": 0.57}, "without_it_on_the_same_k_points": {"net_spin_moment_μB_per_formula_unit": 0.59}, "list_of_orders": [{"order": "parallel spins", "energy_meV_per_magnetic_atom": 0}, {"order": "no moments", "energy_meV_per_magnetic_atom": 12.8}]}, "structure": {"cell": {"a": 4.153, "b": 4.423, "c": 18.684}, "sites": [["La", "2a", 0, 0, 0], ["La", "2a", 0, 0, 0.3671], ["La", "2b", 0, 0.5, 0.6833], ["Pt", "2b", 0, 0.5, 0.2487], ["Si", "2a", 0, 0, 0.5459], ["Si", "2a", 0, 0, 0.8207], ["Si", "2b", 0, 0.5, 0.1213]], "relaxed_in": "r²SCAN", "starting_structure": "a calculated one from the Alexandria database"}, "ground_state": {"method": "r²SCAN", "program": "dft", "energy_above_hull_meV_per_atom": 37}, "notes_on_the_results": {"notes": ["By their coarse meshes of k-points, the list's energies can be several meV off.", "The magnetic order is undecided, since a rougher run with opposed spins, which are slight within the atomic spheres, ended near or below parallel spins and wasn't followed up. The values are for the lowest of the other states. DFT often gives a metal weak moments that the real one lacks, so this one's may not be real.", "No state is clearly lower than this one, of those found from seven collinear starts. The list's distances and energies, per magnetic atom, are from rougher runs with fewer k-points, on the structure relaxed from parallel spins. With the full k-points, and relaxed only where that promised a gain, the best other state lies 13.1 meV per magnetic atom higher. Most of the moment lies outside the spheres of the atoms that count as magnetic, so these energies aren't couplings between those atoms' spins. One rougher run, whose opposed spins are slight within the atomic spheres, ended 0.2 meV per magnetic atom below parallel spins, and isn't counted among the other states. So parallel spins may lead by less or not at all. The atoms that count as magnetic here are 2/3 of the La."]}}